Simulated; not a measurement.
{"formula": "RuPt4", "space_group": "R-3m", "property": "Mössbauer parameters", "of": {"nucleus": "99Ru"}, "method": {"name": "r²SCAN", "program": "dft", "known_error": "In our tests its isomer shifts missed 11 measured ones by 0.06 mm/s on average, of a range of 1.9."}, "notes": ["The parameters are for atoms at rest. Velocities are for the γ ray of 89.4 keV. The coupling is eQVzz, for the excited level's tabulated quadrupole moment Q of +231 mb (Stone, IAEA, INDC(NDS)-0833, 2021).", "The isomer shift is against Ru metal, from the density at the nucleus by a straight line that is fitted to the measured shifts of 11 sites. Four of those are complex ions, which we calculated in salts of our own choice. We haven't compared this nucleus's calculated couplings with measured ones.", "Spin–orbit coupling is left out, which can move the gradients at and beside Pt. In our tests it moved some heavy elements' by next to nothing, and Bi's in Bi₂Se₃ by over half."], "values": {"sites": {"Ru": {"isomer_shift_mm_per_s": -0.2, "quadrupole_coupling_mm_per_s": 0.13, "Vzz_1e21_V_per_m2": 1.73, "asymmetry": 0, "Vzz_axis": "along c"}}}, "structure": {"cell": {"a": 2.762, "c": 33.903}, "sites": [["Ru", "3a", 0, 0, 0], ["Pt", "6c", 0, 0, 0.2011], ["Pt", "6c", 0, 0, 0.397]], "relaxed_in": "r²SCAN", "starting_structure": "a calculated one from the Alexandria database"}, "ground_state": {"method": "r²SCAN", "program": "dft", "energy_above_hull_meV_per_atom": 20, "magnetic_order": "none"}, "notes_on_the_results": {"notes": ["By Löwdin's projections, Ru's d orbitals hold 7.17 electrons, and dxy + dx²−y² − (dxz + dyz)/2 − dz² is +0.12, with z along the axis of Vzz. These counts move charge from anions to cations, so they compare only between sites with like neighbours, and to about 0.03 electron. A positive imbalance makes Vzz more positive, but uneven p orbitals, which aren't counted, often outweigh it."]}, "run_times": {"this_property": ["r²SCAN single point with electric field gradients (5 atoms, 5,400 k-points): 13 s on 16 vCPUs (AMD EPYC).", "r²SCAN single point with electric field gradients (5 atoms, 2,738 k-points): 26 s on 4 vCPUs (AMD EPYC).", "r²SCAN single point (5 atoms, 1,568 k-points): 19 s on 4 vCPUs (AMD EPYC).", "Together these used 6.5 vCPU-minutes."]}}